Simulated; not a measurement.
{"formula": "PbZrO3", "space_group": "Pbam", "property": "a dopant's or impurity's charge states, levels and formation energy", "of": {"defect": "Er on Pb's site", "site": ["Pb", "4h", 0.1936, 0.1242, 0.5]}, "series": ["Guests on Pb's site in PbZrO3 (Pbam)", "Er on Pb's site in different crystals"], "results": {"r²SCAN": {"method": {"name": "r²SCAN supercell at one k-point, searched from several starting structures in PBEsol, corrected for its size, and set against HSE06's band edges, with the energies of the states that are stable or nearly so from a larger supercell of 160 atoms, with the 4f electrons of Er held in the core, as many as Er³⁺ has", "program": "VASP 6.6.1 for the supercells and the alignment of the band edges, and our DFT code for the host's permittivities, gap in HSE06 and competing phases, with our own scripts for the search, the relaxations and the size correction", "known_error": "As it's run here, 16 levels of single donors were 0.12 eV from measured ones on average, or 39% of their mean depth. It gave no value for 4 more, which may be the harder ones. The tests of the method as it's run here weren't blind: the calculation, and our rules for which values count, were refined after results on those cases had been seen, though nothing was fitted to them. With earlier builds and no larger supercell, a blind test missed our pass mark on 20 donors, whose depths were 0.15 eV from measured ones on average (75% of the mean depth). Any level at which the 4f shell of Er gains or loses an electron is missing, and so is any charge that needs one. Formation energies were checked only for 8 interstitial 3d metals in Si, and were 0.43 eV (16%) from measured ones on average, and mostly too low.", "formation_energies": "They are VASP's, all raised by 0.20 eV, which is our DFT code's difference from it on single points at a charge of +1, each with its own elements. That is because VASP's PAW files here are lighter."}, "values": {"host_band_gap_in_HSE06_eV": 3.85, "stable_charges": [1, -1], "transition_levels": [{"charges": "+1/-1", "above_valence_band_eV": 3.52, "below_conduction_band_eV": 0.33}], "formation_energy_with_fermi_level_at_valence_band_top_eV": {"+1": -1.49, "0": 2.31, "-1": 5.55}, "formation_energy_with_fermi_level_in_mid_gap_eV": 0.44, "growth_for_these_energies": {"favours_the_defect": "most", "chemical_potentials_from_elements_at_0_K_eV": {"Er": -6.0, "Pb": 0.0}, "in_equilibrium_with": ["the phases into which the crystal would decompose, in its place", "elemental Pb", "solid PbO from the Materials Project", "solid ZrO₂ from the Materials Project", "solid Er₄Zr₃O₁₂ from the Materials Project"]}, "capture_of_a_carrier": {"charge_before": -1, "captures": "hole", "zero_phonon_line_eV": 3.24, "relaxation_energy_eV": 0.82, "mean_phonon_energy_meV": 42, "huang_rhys_factor": null, "classical_barrier_to_nonradiative_capture_eV": 1.81, "emission_peak_if_radiative_eV": 2.43, "emission_width_at_300_K_eV": 0.53}}, "bader_charges": {"method": "Bader's partition of r²SCAN's density in our DFT code, on VASP's structures and spins, in units of e. They are usually much smaller than formal charges.", "by_the_cell's_charge": {"+1": {"guest": 2.23, "atom_that_it_replaces": 1.38, "nearest_neighbours": [{"element": "O", "count": 7, "mean_charge": -1.37, "in_the_perfect_crystal": -1.35}]}, "−1": {"guest": 2.21, "atom_that_it_replaces": 1.38, "nearest_neighbours": [{"element": "O", "count": 7, "mean_charge": -1.38, "in_the_perfect_crystal": -1.35}]}}}, "second_code": {"method": "Our DFT code repeated the stable states in r²SCAN as single points on VASP's structures and spins, with its own PAW files and its own energies of the elements. It then searched each for a lower electronic state, with the spin free and the atoms held. The structures, the band edges, any change in a larger supercell and any hydrogen-like estimate are taken from the first calculation, so those aren't checked.", "levels_above_valence_band": {"(+1/−1)": {"VASP_eV": 3.52, "dft_eV": 3.54, "difference_as_percent_of_the_gap": 0.6}}, "formation_energy_from_the_elements_in_mid_gap": {"VASP_eV": -5.75, "dft_eV": -5.56, "difference_as_percent": 3.4}, "search_by_charge": {"+1": "It found no state more than 0.05 eV lower.", "−1": "It found no state more than 0.05 eV lower."}}}, "HSE06": {"method": {"name": "HSE06 supercell at one k-point, with the atoms relaxed from where r²SCAN left them after a search in PBEsol, and corrected for its size, with r²SCAN's changes of energy in a larger supercell of 160 atoms, with the 4f electrons of Er held in the core, as many as Er³⁺ has", "program": "Our DFT code, after the semilocal runs in VASP 6.6.1, with our own scripts for the search, the relaxations and the size correction", "known_error": "As it's run here, 19 levels of single donors were 0.10 eV from measured ones on average, or 32% of their mean depth. It gave no value for 1 more, which may be the harder ones. The tests of the method as it's run here weren't blind: the calculation, and our rules for which values count, were refined after results on those cases had been seen, though nothing was fitted to them. With an earlier build of VASP, no larger supercell and the atoms held, a blind test missed our pass mark on 20 donors, whose depths were 0.13 eV from measured ones on average (59% of the mean depth). Any level at which the 4f shell of Er gains or loses an electron is missing, and so is any charge that needs one."}, "values": {"host_band_gap_eV": 3.93, "stable_charges": [1, -1], "transition_levels": [{"charges": "+1/-1", "above_valence_band_eV": 3.57, "below_conduction_band_eV": 0.35}]}}, "DD-RSH-CAM": {"method": {"name": "DD-RSH-CAM supercell at one k-point, with the atoms relaxed from where r²SCAN left them after a search in PBEsol, and corrected for its size, with r²SCAN's changes of energy in a larger supercell of 160 atoms, with the 4f electrons of Er held in the core, as many as Er³⁺ has", "program": "Our DFT code, after the semilocal runs in VASP 6.6.1, with our own scripts for the search, the relaxations and the size correction", "known_error": "As it's run here, 20 levels of single donors were 0.15 eV from measured ones on average, or 50% of their mean depth, and mostly too deep. The tests of the method as it's run here weren't blind: the calculation, and our rules for which values count, were refined after results on those cases had been seen, though nothing was fitted to them. With an earlier build of VASP, no larger supercell and the atoms held, a blind test missed our pass mark on 17 donors, whose depths were 0.19 eV from measured ones on average (79% of the mean depth). Any level at which the 4f shell of Er gains or loses an electron is missing, and so is any charge that needs one."}, "values": {"stable_charges": null, "transition_levels": null}}}, "agreement": "The functionals r²SCAN and HSE06 agree that this defect can turn positive (a donor level) or negative (an acceptor level), and that it is stable at a charge of +1 and −1. A level counts here however deep it is, and needn't dope the crystal. The defect has no settled list of charges in DD-RSH-CAM. The one level that can be compared is (+1/−1): r²SCAN and HSE06 put it 91% and 91% of the way up their gaps, and differ by under 1% of the gap. Levels that aren't settled in DD-RSH-CAM are left out of this comparison, and may differ more. These results aren't independent: the hybrids start from r²SCAN's structures and spins, or from each other's, and try no other charge, and r²SCAN takes HSE06's band edges.", "formation_energy_from_the_elements_in_mid_gap": {"about": "The guest comes from its element at 0 K, and any atom that it replaces returns to its own, so no compound limits their chemical potentials. The Fermi level is in the middle of HSE06's gap, and each method has its own lowest charge there. The elements have r²SCAN's structures and magnetic orders in each method, but for weak moments and moves worth under 0.05 eV, and any change that r²SCAN found in a larger supercell is added in each. Unless it's noted otherwise, the r²SCAN and rev-vdW-DF2 values are VASP's, shifted by our DFT code's difference from it on single points in r²SCAN. The HSE06 value comes from the same code and supercells as its levels, with no dispersion forces. The rev-vdW-DF2 value comes from single points in VASP on r²SCAN's structures and spins, at each charge within 0.5 eV of the lowest in r²SCAN. HSE06's and rev-vdW-DF2's formation energies haven't been checked against measurements. The 4f electrons of Er are held in the core, in the metal too, which may move all these values alike by some tenths of an eV.", "r²SCAN": {"program": "VASP, shifted towards our DFT code", "charge": 1, "energy_eV": -5.56}, "HSE06": {"program": "our DFT code", "charge": 1, "energy_eV": -5.63, "by_charge_with_fermi_level_at_valence_band_top_eV": {"+1": -7.59, "−1": -0.45}}, "rev-vdW-DF2": {"program": "VASP, shifted towards our DFT code", "charge": 1, "energy_eV": -5.18}, "agreement": {"on_the_sign": "they agree", "spread_eV": 0.45, "spread_as_percent_of_the_mean_size": 8}}, "explaining_quantities": {"about": "These are for the first supercell, and the charges that came out stable, except those whose energy is only an estimate. Each functional relaxes from the last one's structure, and stops once it's predicted to gain under 8 meV more (16 in r²SCAN, after its first step), so distances may be a few hundredths of an Å off its own minimum, or still the last one's. One k-point can split bonds that should be equal, by as much as 6% for a soft centre in a narrow gap, and so a splitting of that size doesn't show a real distortion. A guest's move off its site may be false too. Orbitals are Kohn–Sham ones at the supercell's one k-point, which misses the band edges, and count from that functional's own valence-band top with no correction for the cell's charge, so they aren't transition levels. The nearest atoms needn't all be bonded.", "host_band_edges_on_r²SCAN's_structure_with_the_mean_potentials_aligned": {"r²SCAN": {"valence_band_top_eV": 0.0, "conduction_band_bottom_eV": 3.27}, "HSE06": {"valence_band_top_eV": -0.44, "conduction_band_bottom_eV": 3.41}}, "host_static_permittivity_in_r²SCAN_principal_values": [45.6, 101.4, 156.6], "r²SCAN": {"moments_and_shares": "within VASP's atomic spheres", "nearest_atoms_of_the_replaced_atom_Å": {"O": [2.51, 2.51, 2.51, 2.65, 2.83, 2.83, 3.01, 3.01]}, "by_charge": {"+1": {"nearest_atoms_Å": {"O": [2.27, 2.35, 2.36, 2.36, 2.45, 2.49, 2.73, 2.8]}, "guest_off_its_site_Å": 0.21, "largest_move_of_a_host_atom_Å": 0.43, "the_cell's_moment_μB": 0, "highest_filled_orbital": {"eV": -0.2, "percent_on_the_guest": 0}, "lowest_empty_orbital": {"eV": 3.81, "percent_on_the_guest": 2}}, "-1": {"nearest_atoms_Å": {"O": [2.21, 2.28, 2.33, 2.36, 2.42, 2.45, 2.52, 3.01]}, "guest_off_its_site_Å": 0.24, "largest_move_of_a_host_atom_Å": 0.99, "the_cell's_moment_μB": 0, "highest_filled_orbital": {"eV": 2.21, "percent_on_the_guest": 3}, "lowest_empty_orbital": {"eV": 3.52, "percent_on_the_guest": 1}}}}, "HSE06": {"moments_and_shares": "Hirshfeld's and Voronoi's, in our DFT code", "nearest_atoms_of_the_replaced_atom_Å": {"O": [2.46, 2.5, 2.5, 2.69, 2.81, 2.81, 3.04, 3.04]}, "by_charge": {"+1": {"nearest_atoms_Å": {"O": [2.31, 2.38, 2.4, 2.4, 2.46, 2.49, 2.75, 2.8]}, "guest_off_its_site_Å": 0.14, "largest_move_of_a_host_atom_Å": 0.4, "the_cell's_moment_μB": 0, "highest_filled_orbital": {"eV": -0.27, "percent_on_the_guest": 0}, "lowest_empty_orbital": {"eV": 4.48, "percent_on_the_guest": 1}}, "-1": {"nearest_atoms_Å": {"O": [2.24, 2.31, 2.36, 2.38, 2.45, 2.46, 2.52, 3.01]}, "guest_off_its_site_Å": 0.2, "largest_move_of_a_host_atom_Å": 0.97, "the_cell's_moment_μB": 0, "highest_filled_orbital": {"eV": 2.44, "percent_on_the_guest": 1}, "lowest_empty_orbital": {"eV": 4.19, "percent_on_the_guest": 0}}}}, "DD-RSH-CAM": {"moments_and_shares": "Hirshfeld's and Voronoi's, in our DFT code", "nearest_atoms_of_the_replaced_atom_Å": {"O": [2.39, 2.56, 2.56, 2.65, 2.72, 2.72]}, "by_charge": {"+1": {"is_settled": false, "nearest_atoms_Å": {"O": [2.29, 2.38, 2.41, 2.42, 2.42, 2.44, 2.83]}, "guest_off_its_site_Å": 0.11, "largest_move_of_a_host_atom_Å": 0.36, "the_cell's_moment_μB": 0, "highest_filled_orbital": {"eV": -0.36, "percent_on_the_guest": 0}, "lowest_empty_orbital": {"eV": 4.96, "percent_on_the_guest": 1}}, "-1": {"is_settled": false, "nearest_atoms_Å": {"O": [2.26, 2.29, 2.31, 2.37, 2.4, 2.43, 2.56]}, "guest_off_its_site_Å": 0.23, "largest_move_of_a_host_atom_Å": 1.04, "the_cell's_moment_μB": 0, "highest_filled_orbital": {"eV": 2.47, "percent_on_the_guest": 1}, "lowest_empty_orbital": {"eV": 4.83, "percent_on_the_guest": 0}}}}}, "structure": {"host": {"relaxed_in": "r²SCAN", "relaxed_by": "our DFT code", "cell": {"a": 5.916, "b": 11.826, "c": 8.22}, "sites": [["Pb", "4g", 0.2027, 0.1301, 0], ["Pb", "4h", 0.1936, 0.1242, 0.5], ["Zr", "8i", 0.2397, 0.3762, 0.2504], ["O", "4e", 0, 0, 0.2963], ["O", "4f", 0, 0.5, 0.2687], ["O", "4g", 0.1987, 0.9032, 0], ["O", "4h", 0.2235, 0.8446, 0.5], ["O", "8i", 0.0328, 0.2382, 0.2205]], "starting_structure": "a measured one from the Crystallography Open Database"}, "defect_in_r²SCAN": {"supercell_vectors_Å": [[-5.916, 0.0, 8.22], [5.916, 0.0, 8.22], [0.0, 11.826, 0.0]], "the_16_nearest_atoms_from_the_guest_by_charge_Å": {"+1": [["O", -2.24, 0.36, 0.02], ["O", 0.73, 2.24, 0.02], ["O", -0.99, -1.52, -1.51], ["O", -0.97, -1.51, 1.53], ["O", -0.62, 1.13, -2.08], ["O", -0.63, 1.14, 2.12], ["O", 1.76, -1.27, -1.65], ["O", 1.79, -1.29, 1.72], ["Zr", -2.51, -0.07, -2.04], ["Zr", -2.5, -0.06, 2.07], ["O", 0.36, -3.43, 0.02], ["Zr", 0.49, 2.89, -2.01], ["Zr", 0.49, 2.88, 2.04], ["Zr", 0.56, -2.95, -2.0], ["O", 2.3, 1.65, -2.25], ["Zr", 0.57, -2.95, 2.04]], "-1": [["O", 1.48, -0.91, 1.37], ["O", -2.27, 0.28, -0.04], ["O", 0.75, 2.2, -0.04], ["O", -0.91, -1.56, -1.52], ["O", -1.01, -1.6, 1.51], ["O", -0.68, 1.13, 2.06], ["O", -0.64, 1.1, -2.18], ["O", 1.88, -1.42, -1.88], ["Zr", -2.51, -0.12, 2.02], ["Zr", -2.48, -0.15, -2.1], ["O", 0.67, -3.43, -0.02], ["Zr", 0.72, -2.84, 1.92], ["Zr", 0.52, 2.84, 2.0], ["Zr", 0.49, 2.84, -2.08], ["O", 2.32, 1.6, 2.25], ["O", 2.28, 1.56, -2.33]]}}}, "notes": {"on all the methods": ["The perfect crystal gains by a distortion that a defect or a carrier set off in another calculation, so it is probably unstable at 0 K. These numbers count from the undistorted form, and a state whose cell has taken up that distortion comes out too low.", "Charges from +1 to −1 were calculated, in a supercell of 80 atoms whose images lie 10.1 Å apart. There, at one mean-value k-point, away from Γ, VASP relaxed 50 defect structures with PBEsol, and then, with r²SCAN, the best at each charge that the defect held. A relaxation stops, often at its first step in the second functional, once it is predicted to gain under 4 meV more in the first or 8 meV in the second (16 after its first step), and that gain is counted. One that runs out of steps may have up to 50 meV left. The size correction (after Kumagai and Oba) uses a static permittivity of 46 to 157 by axis. Of the structures in PBEsol, 20 began from random distortions on the reported site, at charges of +1, 0 and −1, and one of these came to no usable end. Where PBEsol left other forms near the best there, the lowest few were relaxed in r²SCAN too. That stage, with its finds carried to nearby charges, lowered the first supercell's own state by 0.05 eV at +1. Since the first supercell's size can decide between close structures, three more of them, at charges of +1 and −1, were relaxed in r²SCAN in a larger one too. No clearly lower state came of that. Each of two sites of Pb had its own search through the charges. The numbers here are for the site Pb2, on which the defect costs least in r²SCAN, to within 0.05 eV, at a charge of −1.", "An element's sites are numbered in the order in which the structure lists them.", "Every value leaves out spin–orbit coupling, which in r²SCAN narrows the host's gap by 0.29 eV (9%).", "The host was relaxed with its symmetry kept. On a coarser k-mesh that both codes took, VASP's gap with the supercell's PAW files differs from our DFT code's in HSE06 by +0.016 eV (+0.4%), and in DD-RSH-CAM by +0.048 eV (+1.1%). The conduction-band bottom is set by our DFT code's gap, so depths below it from VASP's cells would change by as much against VASP's own.", "DD-RSH-CAM's share of exact exchange comes from the electronic permittivity in r²SCAN, and wasn't made self-consistent. Fitted to the screening in the random-phase approximation on r²SCAN's bands, its inverse range is 1.36 Å⁻¹.", "The search can still miss a lower structure. In 91 settled defects of a random sample, twelve further random starting structures at each charge that they held lowered the least energy at some Fermi level by over 0.1 eV in 11, in r²SCAN's first supercell. The median of those falls was 0.4 eV (17% of the gap), and the largest 1.9 eV. Counting unstable charges too, 27 of 424 states fell by over 0.1 eV. This record's values include no such further random structures.", "At a charge of +1, the stage with random starts replaced the search's earlier state, for a gain of under 0.5 eV. That earlier state may not have gone on to any larger supercell or hybrid, where it could be the lower. ", "To scale any error here, 0.1 eV is 2.6% of this crystal's gap in HSE06. The tests and other runs of ours that the methods' notes cite mostly used earlier builds of the programs."], "on r²SCAN": ["Aligned by the mean electrostatic potential, HSE06's valence-band top lies 0.45 eV below r²SCAN's, and its conduction-band bottom 0.14 eV above r²SCAN's, whose gap is 3.27 eV with the supercell's settings. Unless it is said below, a deep level stays put while those edges move, so its depth changes by that edge's shift.", "With r²SCAN, VASP also relaxed the states that are stable or nearly so in a larger supercell, of 160 atoms whose images lie 14.4 Å apart, and corrected them likewise. That changed their energies by −0.01 eV at +1, −0.02 eV at 0, +0.12 eV at 0 with the electron trapped, +0.04 eV at 0 with the electron trapped in another way and 0.00 eV at −1. The results include those changes, while the structures and the relaxation that follows a capture are the first cell's. Any other charge takes the change of the nearest one that was repeated without a trapped carrier. Counting from the valence-band top, the first cell alone gave (+1/−1) at 3.52 eV.", "The level (+1/−1) takes more than one electron at once (negative U), and there the charge 0 lies 0.28 eV higher.", "At a charge of +1, it has 8 O at 2.27 to 2.80 Å, where Pb had 8 O at 2.49 to 3.01 Å. At a charge of −1, it has 8 O at 2.21 to 3.01 Å, where Pb had 8 O at 2.49 to 3.01 Å, and one O atom has moved 1.0 Å towards the defect's site.", "These energies put the crystal 34 meV per atom above its competing phases of other formulas, so it is taken as level with them, which narrows the chemical potentials' range or fixes them.", "At a charge of −1 the defect can capture a hole from the valence-band top, which frees 3.24 eV. The atoms then move, by 6.1 amu^½ Å in mass-weighted distance, and give 0.82 eV to phonons, so the emission peaks at 2.43 eV. Of that relaxation, 0.21 eV is the correction for the cell's size, mostly for the ions' polarisation beyond it. The motion and its forces are only those within the cell. By the forces that set off that motion, the phonons' mean energy is 42 meV. That makes the band 0.43 eV wide at half its height in the cold, and 0.53 eV at 300 K. The two states' parabolas cross 1.8 eV up, which is the classical barrier to capture without light. Any error in HSE06's gap passes into these energies. This capture is at the level (0/−1), 3.24 eV above the valence-band top and 0.61 eV below the conduction-band bottom. That isn't among the levels above, since the state at a charge of 0 misses being stable by 0.28 eV where it comes nearest. In that state, with one unpaired electron and 48% of the atoms' spin on one Pb and one Zr, it has 8 O at 2.30 to 2.96 Å, where Pb had 8 O at 2.49 to 3.01 Å, and one O atom has moved 0.8 Å towards the defect's site. Stiff modes rule the phonons' mean energy, and far softer ones the atoms' motion, so that Huang–Rhys factor can't be trusted. This isn't the light of a transition within Er's own d or f shells, which wasn't calculated. The hole is taken from its band's edge, though by this method it first traps itself in this crystal, by perhaps 0.29 eV, which would lower the zero-phonon line by as much. In our tests of an earlier version of this method in GaN, emission peaks were 0.15 to 0.9 eV too low, or 4 to 26% of its gap.", "The 4f electrons of Er are held in the core, so any band edge, level or trapping that they would bring is left out.", "The levels on the other site are only for information, and are from r²SCAN's energies in the first supercell, counted from HSE06's valence-band top. On Pb1 it costs 0.24 eV more in mid-gap, and has (+1/−1) at 3.43 eV.", "O₂ is taken as no richer than at 1000 K and 1 bar, and all else is at 0 K. With the Fermi level less than 1.49 eV above the valence-band top its energy is below zero, so it would form until it had pushed the Fermi level back.", "In such a compound of Pb, HSE06's gap may be too wide as well as too narrow, and the levels' depths err with it. The edges' error also passes into the formation energies of charged states, and of those with a shallow or localised carrier.", "The chemical potentials rest on energies at 0 K in r²SCAN, by our DFT code, of the elements, the host and any competing phases, each relaxed within its symmetry and searched for lower magnetic states in small cells. Those phases were picked from lists of known and predicted crystals by earlier calculations and learned potentials' estimates, so one may have been missed. Unmeasured cells that seem to be only the host with a little of the guest weren't counted.", "The potentials depend on a compound of which our lists have no measured structure. If it isn't really so stable, the defect would usually cost less.", "In our DFT code's runs too the 4f electrons of Er were held in the core, which can put a potential that is counted from the metal some tenths of an eV off.", "Between the charges +1 and −1 this Er's Bader charge changes by only 0.02 e, so the carriers that make that difference probably lie mostly on the host's atoms.", "This Er has its usual valence at a charge of +1, so at −1 the last electrons may be trapped on the host's atoms beside it.", "Only the nearest neighbours are listed, so longer bonds may be left out."], "on HSE06": ["Our DFT code then relaxed the perfect cell and four of the defect's structures in HSE06, on the same lattice. The perfect cell's atoms moved by up to 0.05 Å, which gained 0.08 eV, and the defect's structures were given the same moves beforehand. The valence-band top and the gap of 3.92 eV are HSE06's by our DFT code for the crystal's own cell, whose atoms were relaxed likewise, but on a k-mesh and with its symmetry kept. That widened the gap by 0.07 eV.", "At each structure's end our DFT code searched for a lower electronic state, with the net spin free. The atoms were held in that search, so it can miss a state that is lower only once they have moved. For the states that count it found none more than 0.03 eV lower.", "With r²SCAN, VASP also relaxed the states that are stable or nearly so in a larger supercell, of 160 atoms whose images lie 14.4 Å apart, and corrected them likewise. That changed their energies by −0.01 eV at +1, −0.02 eV at 0 and 0.00 eV at −1. HSE06 wasn't run in that cell, and its energies at those charges are given the same changes. Any other charge takes the change of the nearest one that was repeated without a trapped carrier. Where its own electron is spread and not trapped, that state takes the change of the one without it.", "As the Fermi level rises through the gap, the defect's charge goes from +1 to −1. (+1/−1) lies 3.57 eV above the valence-band top and 0.35 eV below the conduction-band bottom. It takes more than one electron at once (negative U), and there the charge 0 lies 0.32 eV higher.", "Counting from the valence-band top, the study from r²SCAN's energies, in HSE06's gap of 3.85 eV on r²SCAN's structure, has (+1/−1) at 3.52 eV.", "At a charge of +1, it has 8 O at 2.31 to 2.80 Å, where Pb had 6 O at 2.45 to 2.80 Å. At a charge of −1, it has 7 O at 2.24 to 2.52 Å, where Pb had 6 O at 2.45 to 2.80 Å, and one O atom has moved 1.0 Å towards the defect's site.", "The defect's own relaxation in HSE06 gained 0.07 eV at +1, 0.05 eV at 0 and 0.07 eV at −1.", "The following capture's numbers are only for information, and aren't settled, since one of its two states isn't counted as stable. At a charge of −1 the defect can capture a hole from the valence-band top, which frees 3.25 eV. The atoms then move, by 6.7 amu^½ Å in mass-weighted distance, and give 0.87 eV to phonons, so the emission peaks at 2.39 eV. Of that relaxation, 0.21 eV is the correction for the cell's size, mostly for the ions' polarisation beyond it. The motion and its forces are only those within the cell. By the forces that set off that motion, the phonons' mean energy is 43 meV, and so the Huang–Rhys factor is 20. That makes the band 0.45 eV wide at half its height in the cold, and 0.55 eV at 300 K. The two states' parabolas cross 1.6 eV up, which is the classical barrier to capture without light. Any error in HSE06's gap passes into these energies. This capture is at the level (0/−1), 3.25 eV above the valence-band top and 0.67 eV below the conduction-band bottom. That isn't among the levels above, since the state at a charge of 0 misses being stable by 0.32 eV where it comes nearest. In that state, with one unpaired electron and 36% of the atoms' spin on one Pb, it has 7 O at 2.32 to 2.57 Å, where Pb had 6 O at 2.45 to 2.80 Å, and one O atom has moved 0.8 Å towards the defect's site.", "The 4f electrons of Er are held in the core, so any band edge, level or trapping that they would bring is left out.", "The levels on the other site are only for information, and are from r²SCAN's energies in the first supercell, counted from HSE06's valence-band top. On Pb1 it costs 0.24 eV more in mid-gap, and has (+1/−1) at 3.43 eV.", "In such a compound of Pb, HSE06's gap may be too wide as well as too narrow, and the levels' depths err with it.", "This Er has its usual valence at a charge of +1, so at −1 the last electrons may be trapped on the host's atoms beside it.", "Only the nearest neighbours are listed, so longer bonds may be left out."], "on DD-RSH-CAM": ["Our DFT code then relaxed the perfect cell and four of the defect's structures in DD-RSH-CAM, on the same lattice. The perfect cell's atoms moved by up to 0.17 Å, which gained 0.35 eV, and the defect's structures were given the same moves beforehand. The valence-band top and the gap of 4.42 eV are DD-RSH-CAM's by our DFT code for the crystal's own cell, whose atoms were relaxed likewise, but on a k-mesh and with its symmetry kept. That widened the gap by 0.08 eV. DD-RSH-CAM's share of exact exchange falls from 100% at short range to 18% at long range, which is the inverse of the crystal's electronic permittivity, and is half way between at 0.4 Å. Where a band edge is made of d levels whose shell isn't full, DD-RSH-CAM's gap can be far too wide: by 1 to 3 eV in the monoxides from MnO to NiO (Liu et al., 2020, J. Phys.: Condens. Matter 32, 015502). In our tests it is 0.7 eV too wide in TiO₂, whose shell is empty, and in LiCoO₂, whose cobalt has no moment, it is 6.5 eV where HSE06 gives 4.2.", "At each structure's end our DFT code searched for a lower electronic state, with the net spin free. The atoms were held in that search, so it can miss a state that is lower only once they have moved. For the states that count it found none more than 0.03 eV lower.", "With r²SCAN, VASP also relaxed the states that are stable or nearly so in a larger supercell, of 160 atoms whose images lie 14.4 Å apart, and corrected them likewise. That changed their energies by −0.01 eV at +1, −0.02 eV at 0 and 0.00 eV at −1. DD-RSH-CAM wasn't run in that cell, and its energies at those charges are given the same changes. Any other charge takes the change of the nearest one that was repeated without a trapped carrier. Where its own electron is spread and not trapped, that state takes the change of the one without it.", "Its levels in DD-RSH-CAM aren't settled, since the perfect crystal itself gains 0.34 eV in that hybrid, on r²SCAN's lattice, by the distortion that the defect sets off.", "Counting from the valence-band top, the study from r²SCAN's energies, in HSE06's gap of 3.9 eV, has (+1/−1) at 3.52 eV. That puts (+1/−1) 0.33 eV below HSE06's conduction-band bottom.", "These further numbers aren't settled. By DD-RSH-CAM's own states, at +1, 0 and −1, (+1/−1) lies 0.65 eV below the conduction-band bottom, and the metastable (+1/0) lies 0.19 eV below the conduction-band bottom."]}, "run_times": ["HSE06 single point, with a search for lower states, in our DFT code (80 atoms): 17 s on one H100.", "HSE06 relaxation, with a search for lower states, in our DFT code (80 atoms): 17 s on one H200.", "HSE06 band edges of the host in our DFT code (40 atoms): 43 s on 16 vCPUs (AMD EPYC).", "HSE06 relaxation of the host's own cell in our DFT code (40 atoms): 519 s on 8 vCPUs (Intel Xeon).", "HSE06 band edges of the host in our DFT code (40 atoms): 272 s on 8 vCPUs (Intel Xeon).", "HSE06 relaxation, with a search for lower states, in our DFT code, 4 runs (80 atoms): 882 to 1,915 s each on 8 vCPUs (AMD EPYC, Intel Xeon).", "DD-RSH-CAM single point, with a search for lower states, in our DFT code (80 atoms): 790 s on 8 vCPUs (AMD EPYC).", "DD-RSH-CAM relaxation, with a search for lower states, in our DFT code, 6 runs (80 atoms): 965 to 3,824 s each on 8 vCPUs (AMD EPYC, Intel Xeon).", "DD-RSH-CAM band edges of the host in our DFT code (40 atoms): 105 s on 16 vCPUs (AMD EPYC).", "DD-RSH-CAM relaxation of the host's own cell in our DFT code (40 atoms): 431 s on 8 vCPUs (AMD EPYC).", "DD-RSH-CAM band edges of the host in our DFT code (40 atoms): 444 s on 8 vCPUs (Intel Xeon).", "HSE06 single point, with a search for lower states, in our DFT code (80 atoms): 1,280 s on 8 vCPUs (Intel Xeon).", "HSE06 single point of a reference in our DFT code, 2 runs (1 to 2 atoms): 18 to 30 s each on 8 vCPUs (AMD EPYC).", "r²SCAN single point, with a search for lower states, in our DFT code, 3 runs (80 atoms): 75 to 168 s each on 8 vCPUs (AMD EPYC, Intel Xeon).", "r²SCAN single point of a reference in our DFT code, 2 runs (1 to 2 atoms): 4 to 5 s each on 8 vCPUs (AMD EPYC)."]}